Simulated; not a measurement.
{"formula": "Y2Co(SO4)2(TeO3)2", "space_group": "P-1", "property": "effective masses", "method": {"name": "r²SCAN+U without spin–orbit coupling or phonons, as the bare bands' conductivity masses, averaged over each edge's carriers at 300 K", "program": "The DFT code and BoltzTraP2 26.3.1"}, "notes": ["A carrier's mass is the harmonic mean over directions.", "The distance to the next band is the least at one k-point, among the states within 0.1 eV of the edge.", "A density-of-states mass is that of one band with both spins which would hold as many carriers.", "The moments are held in their order, which a real crystal may have lost at 300 K. Another order, even of nearly the same energy, can halve or double a heavy mass.", "Values are capped at 50 mₑ. A heavier mass is only rough, and the interpolation's noise can make it far too light.", "These masses can depend strongly on the U, and with the same U two codes differed by a quarter in one of our tests. Real carriers in such a crystal may hop as small polarons, which are left out.", "Coordinates of k are in the reciprocal axes of the conventional cell.", "The remaining notes are on the crystal's structure and ground state.", "In our tests on oxides, the gap in r²SCAN with a U missed measured ones by 0.5 eV on average, and was about as often too wide as too narrow.", "r²SCAN+U can choose the wrong magnetic order, or give one to a crystal that really has none."], "caution": "Some of these results are doubtful; see the notes after them.", "values": {"electron_mass_mₑ": 45, "electron_masses_by_direction_mₑ": {"along a": 21, "at 7° from b": "over 50", "at 6° from the normal to the ab plane": "over 50"}, "electron_density_of_states_mass_mₑ": 11, "effective_density_of_conduction_states_at_300_K_per_cm3": 9.6e+20, "conduction_bottom_at": "Γ", "distance_to_the_next_conduction_band_of_its_spin_eV": 0.3, "distance_to_the_conduction_bottom_of_the_other_spin_eV": 0.35, "hole_mass_mₑ": 13, "hole_masses_by_direction_mₑ": {"at 5° from a": 6.5, "at 28° from the normal to the ac plane": 15, "at 31° from c": "over 50"}, "hole_density_of_states_mass_mₑ": 7.7, "effective_density_of_valence_states_at_300_K_per_cm3": 5.3e+20, "valence_top_at": "zone-boundary point k = (0.5, 0, 0.5)", "distance_to_the_next_valence_band_of_its_spin_eV": 0.07, "distance_to_the_valence_top_of_the_other_spin_eV": 0.04}, "structure": {"cell": {"a": 5.264, "b": 7.812, "c": 8.092, "alpha": 64.54, "beta": 72.8, "gamma": 85.85}, "sites": [["Y", "2i", 0.0814, 0.2517, 0.5181], ["Co", "1a", 0, 0, 0], ["Te", "2i", 0.5156, 0.2731, 0.8386], ["S", "2i", 0.233, 0.7548, 0.7488], ["O", "2i", 0.0928, 0.5944, 0.7552], ["O", "2i", 0.1298, 0.7748, 0.9291], ["O", "2i", 0.1795, 0.9254, 0.586], ["O", "2i", 0.2497, 0.5612, 0.3963], ["O", "2i", 0.2525, 0.9226, 0.169], ["O", "2i", 0.2762, 0.1942, 0.749], ["O", "2i", 0.479, 0.2712, 0.2864]], "relaxed_in": "r²SCAN+U (U = 2.3 eV on Co)", "starting_structure": "a calculated one from the Materials Cloud three-dimensional crystals database, as copied in the data set Massive Atomic Diversity"}, "ground_state": {"method": "r²SCAN+U", "program": "dft", "energy_above_hull_meV_per_atom": 0, "magnetic_order": "ferromagnetic", "kind_of_order_is_decided_in_this_method": false}, "notes_on_the_results": {"notes": ["Electrons, whose edge lies at Γ: 21.4 mₑ along a, 69 at 7° from b and 200 at 6° from the normal to the ab plane, with a harmonic mean of 45.2. Their density-of-states mass, that of one band with both spins which would hold as many carriers as all their valleys do, is 11.4 mₑ. At the edge's own wavevector, the next band of its spin lies 0.55 eV higher. Among the states within 0.1 eV of the edge, that vertical distance falls to about 0.30 eV. The other spin's edge lies about 0.35 eV higher.", "Holes, whose edge lies at the zone-boundary point k = (0.5, 0, 0.5): 6.54 mₑ at 5° from a, 14.6 at 28° from the normal to the ac plane and 84 at 31° from c, with a harmonic mean of 12.9. Their density-of-states mass, that of one band with both spins which would hold as many carriers as all their valleys do, is 7.68 mₑ. At the edge's own wavevector, the next band of its spin lies 0.25 eV lower. Among the states within 0.1 eV of the edge, that vertical distance falls to about 0.07 eV. The other spin's edge lies about 0.04 eV lower.", "The remaining notes are on the crystal's structure and ground state.", "The magnetic order is undecided, since the lowest states are too close to rank with confidence.", "The gap depends on the order: in r²SCAN+U and on the same k-points, another state, with opposed spins and no net moment, has a gap that is 0.05 eV wider."], "on_the_method": {"known_error": "We have no test on magnets or on bands as narrow as its electrons' and holes', whose masses depend strongly on the functional and the U, and whose real carriers often hop as small polarons."}}, "run_times": {"this_property": ["r²SCAN+U single point with band energies, 5 runs (21 atoms, 160 k-points, spin-polarised): from 1.9 min (bands at 1 k-point) to 3.4 min (bands at 320 k-points) on 16 vCPUs, summing to 13 min.", "BoltzTraP2, band interpolation and Boltzmann transport (21 atoms, 6 bands, 364 irreducible k-points): 4 s on 4 vCPUs (AMD EPYC).", "Together these used 3.4 vCPU-hours."]}}